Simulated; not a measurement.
{"step": "Ru(CH2CHCHCH2)(PhEt)* → Ru(CH2CHCHCH2)* + PhEt*", "covered_by": "NH*, 6 in the cell, or 3.8 a nm²", "abbreviations": {"PhEt": "ethylbenzene, C8H10"}, "face": "Ru(0001)", "about": "Part of a network of reactions for the thermal atomic layer deposition of Ru on itself. The slab was cut from the crystal at rev-vdW-DF2's lattice (a = 2.711, c = 4.276 Å), and is 6.4 Å thick, with its lowest 50% of atoms held. In rev-vdW-DF2's tests of this slab with Cl, CO and an adatom, a finer k-mesh than the energies' moved an energy of adsorption by up to 0.01 eV (0.5%), a wider cell (where the site was the same) by 0.01 eV (0.6%), and more held layers by 0.07 eV (3.3%), where the percentages are of those energies' mean size.", "method": "Plane-wave PAW DFT in our DFT code. rev-vdW-DF2 made the structures and vibrations, from starts that learned potentials proposed, and r²SCAN+rVV10, optB88-vdW and RPBE are single points on those structures. optB88-vdW is close kin to rev-vdW-DF2, so their agreement shows little. RPBE has no dispersion, so it binds large fragments too weakly, to the slab and to each other. A star marks what is adsorbed. Energies are electronic, with no zero-point energy unless they say so. PET-MAD ran with D3 dispersion. The slab is Ru100, with its lowest 50 atoms held, in a cell of 1.59 nm² by 25 Å, with a dipole correction. Its k-mesh is 2×2 shifted for structures and 3×3 shifted for energies, which are extrapolated from a Gaussian smearing of 0.2 eV. Each energy had a search for lower electronic states. rev-vdW-DF2's also tested for a magnet, and the other methods have spin only where it found one. In a bond or a structure the slab's atoms are marked (s) and the layer's (l), and z is from the slab's highest atom under the layer alone. Atoms count as bonded within 1.22 times the sum of their covalent radii plus 0.1 Å, and hollows of different stacking aren't told apart. Wavenumbers are with the slab held still, so by the reduced mass the stretch of a bond to one of its atoms is too low, by up to about half where that atom is much the lighter. The layer is held still too, so the stretch of a heavy atom's bond to one of its light atoms can be several times too low. The layer's copies are spectators, and whatever the equation names is added to them. Every structure has that same count, which stay whole on the slab but are arranged anew, and its energy is taken against the layer alone, as its own search arranged it, which needn't be the lowest way. What is added can squeeze the spectators into the rest of a small cell, which can cost more than on a wide face at this coverage. Only a metal atom that is added, bare or in a complex, may bond to spectators, and not if one of its ligands is their like. Any other bond to one counts as another species, and so as another step. Whether such a layer would form, or last at a process's temperature, isn't tested here. Each reactant and product is at its lowest found, in a cell of its own with the whole layer. But Ru(CH2CHCHCH2)(PhEt)* was sought by landing the free molecule, so a lower form may lie behind a barrier. A path may pass through such a form, and the values still count from the given one.", "the_layer_alone_in_rev-vdW-DF2": {"copies_by_their_bonds": {"N to 3 Ru": 6}}, "search": "The learned potential PET-MAD began 32 scans, tried tops in 64 further arrangements of the spectators, and refined the lowest. A further search put DFT's top on the clean face among the spectators. DFT tried only the lowest few paths, and a lower one may exist. Moves between sites, of the spectators too, are taken to be faster than the step.", "known_errors": ["Against 15 barriers of small molecules on Ru, Rh, Ir and NiAl, derived from measurements (three are those of functionals that match molecular beams, one of them RPBE), the mean absolute error was 0.41 eV (46% of the mean size) in rev-vdW-DF2, 0.50 (55%) in r²SCAN+rVV10, 0.35 (39%) in optB88-vdW and 0.16 (18%) in RPBE. On average rev-vdW-DF2 put the 7 from the gas 0.56 eV (77%) too low, the 5 splittings on the surface 0.29 eV (31%) too low and the 3 recombinations 0.28 eV (22%) too high. In rev-vdW-DF2, 29 differences between them of over 0.2 eV (0.87 on average) were 58% off, and 86% had the right sign. So rev-vdW-DF2 missed our pass mark (0.2 eV and 25%, with differences under 50% off and 85% right in sign). RPBE met it. Trends between faces are barely tested. No measured case had a halogen, a precursor or a large ligand, or was on Mo or a silicide.", "In all 26 whole reactions that were checked against tabulated enthalpies (of metal halides, carbonyls and RuO₄), all four methods put the way from the gaseous precursor to the film too far uphill, by a mean 1.6 to 1.9 eV a molecule (47% to 57% of the mean size). Their spread doesn't show this error, and how it's shared among the steps is unknown.", "That check is of clean faces. Among spectators only two values were checked, water's binding among O on Ru and CO's barrier to burning among O on Rh (with 0.44 of a layer, against the measured 0.5), and the mean absolute error was 0.18 eV (20% of the mean size) in rev-vdW-DF2, 0.33 (37%) in r²SCAN+rVV10, 0.18 (21%) in optB88-vdW and 0.27 (30%) in RPBE. These are too few for a pass.", "A lower arrangement may exist. A fragment that is no step's reactant has seldom had such a start.", "Of 161 random states and tops on covered faces, a search twice as long from another seed found one lower by over 0.1 eV for 29 (18%), by 1.12 eV at most, and only a higher one for 25. It found one for 1 of the 2 that had none.", "In 14 random cases with no spin in the narrower cells, VASP's r²SCAN+rVV10 gave the saddles' heights over their two ends within 0.008 eV of this program's on average (1.0% of their mean size), and 0.04 eV at worst."], "outcome": "The top is a saddle that was converged on DFT's forces, with a negative curvature along its mode. DFT relaxations from its two sides gave the structures before and after it. Those could stop at 0.05 eV/Å, so either may be a shelf and no true minimum.", "top_above_the_reactants_eV": {"covered": {"rev-vdW-DF2": 0.27, "r²SCAN+rVV10": 0.27, "optB88-vdW": 0.25, "RPBE": 0.49, "range": "0.24 eV, 75% of their mean size (0.02 eV without RPBE)"}}, "top_above_the_free_molecule_eV": {"covered": {"rev-vdW-DF2": -2.12, "r²SCAN+rVV10": -2.51, "optB88-vdW": -2.06, "RPBE": 0.99, "range": "3.50 eV, 182% of their mean size (0.45 eV without RPBE)", "signs": "differ, but only by RPBE's"}, "clean": {"rev-vdW-DF2": -3.27, "r²SCAN+rVV10": -3.81, "optB88-vdW": -3.15, "RPBE": -0.32}}, "entrance": "PET-MAD pressed the molecule through the layer onto the slab and lifted it off in several ways, and DFT relaxed only the highest point of the lowest one or two, with the height of its centre held and springs that keep its bonds from stretching far, which can raise it. A point whose layer then moved by over 0.8 Å is passed over, so the easiest way in may be lower. It lay 3.2 Å from the slab, and at -0.51 eV against the free molecule in rev-vdW-DF2. So no clear barrier over the gas was seen, but the potential may hide one further in.", "rates": {"about": "By transition-state theory, at kT/h over the highest in free energy of the top and the two sides, with no tunnelling, diffusion or count of equivalent paths. Where two fragments meet, a constant is per site, and is to be multiplied by both coverages. The adsorbate's atoms vibrate harmonically on a rigid slab, with imaginary modes and those under 50 cm⁻¹ raised to that, which understates the entropy of what is loosely bound. They leave out the layer's own vibrations and the entropy of its arrangements. The products apart have no energy here, so no rise to them is counted.", "°C": [200, 300, 400], "forward": {"rev-vdW-DF2_zero_point_change_to_the_top_eV": -0.03, "rev-vdW-DF2_prefactor_over_the_top_at_300_°C_per_s": "1.6e+12", "log10_rate_constant_per_s": {"rev-vdW-DF2": [9.6, 10.1, 10.5], "r²SCAN+rVV10": [9.6, 10.1, 10.4], "optB88-vdW": [9.8, 10.3, 10.6], "RPBE": [7.2, 8.1, 8.7], "range": [2.6, 2.2, 1.9], "range_without_RPBE": [0.2, 0.2, 0.2]}}, "from_the_gas": {"about": "Of an ideal gas that is trapped at every collision, and then either leaves or takes this step, on 15 sites a nm². It assumes a free way to where the path begins, which may be a ready hole in the layer, so the real chance may be orders of magnitude lower.", "collisions_per_site_and_s_at_10_Pa": [5000.0, 4500.0, 4200.0], "log10_chance_per_collision_if_the_way_in_is_free": {"rev-vdW-DF2": [0.0, 0.0, 0.0], "r²SCAN+rVV10": [0.0, 0.0, 0.0], "optB88-vdW": [0.0, 0.0, 0.0], "RPBE": [-15.5, -13.8, -12.5], "range": [15.5, 13.8, 12.5], "range_without_RPBE": [0.0, 0.0, 0.0]}}}, "in_rev-vdW-DF2": {"apart": {"Ru(CH2CHCHCH2)(PhEt)*": "Ru to 3 Ru; C to 1 Ru (×6)"}, "along_the_path": {"before": {"eV_against_the_top_on_the_structures_mesh": -0.07, "parting_Ru1–C20_Å": 2.23, "bonded": "Ru to 3 Ru; C to 1 Ru (×5)"}, "top": {"eV_against_the_top_on_the_structures_mesh": 0.0, "parting_Ru1–C20_Å": 2.54, "bonded": "Ru to 3 Ru; C to 1 Ru (×5)"}, "after": {"eV_against_the_top_on_the_structures_mesh": -0.41, "parting_Ru1–C20_Å": 3.25, "bonded": "Ru to 3 Ru; C to 1 Ru (×5); C to 2 Ru"}}, "at_the_top": {"bonds_to_the_slab_Å": {"Ru1–Ru(s)": [2.46, 2.65, 2.75], "C19–Ru(s)": [2.26], "C22–Ru(s)": [2.28], "C24–Ru(s)": [2.3], "C26–Ru(s)": [2.13], "C28–Ru(s)": [2.26]}, "own_bonds_Å": {"Ru1–C2": 2.15, "Ru1–C5": 2.18, "C2–C5": 1.43, "Ru1–C7": 2.21, "C5–C7": 1.42, "Ru1–C9": 2.22, "C7–C9": 1.42, "C12–C16": 1.52, "C16–C19": 1.52, "Ru1–C20": 2.54, "C19–C20": 1.46, "C20–C22": 1.44, "C22–C24": 1.46, "C24–C26": 1.45, "C19–C28": 1.46, "C26–C28": 1.46}, "bader_charge_e": -0.48, "bader_charges_e": {"Ru1": 0.37, "C2": -0.12, "C5": -0.11, "C7": -0.1, "C9": -0.14, "C12": 0.01, "C16": 0.06, "C19": -0.08, "C20": -0.09, "C22": -0.11, "C24": -0.14, "C26": -0.11, "C28": -0.14}, "work_function_eV": {"the_layer_alone": 4.18, "with_it": 3.58}, "wavenumbers_cm-1": "107i 48 69 85 94 103 114 123 139 156 160 216 224 258 274 293 313 331 348 382 394 432 438 466 507 534 568 619 630 714 734 737 744 760 789 832 840 856 865 895 902 912 919 945 951 971 1023 1032 1034 1046 1073 1103 1120 1151 1192 1211 1243 1259 1303 1317 1334 1346 1355 1358 1376 1392 1406 1416 1419 1444 1450 2776 2858 2886 2893 2901 2954 2997 3006 3013 3024 3026 3040 3056 3078 3084 3091", "to_the_nearest_spectators_Å": ["H11–H(l) 2.47", "H4–H(l) 2.51", "H10–H(l) 2.54"]}}, "notes": ["In RPBE the reactant lies above the free molecule at this structure, so barriers and rates from that state mean little there."], "doubts": ["Some of these results are doubtful; see the notes after them."], "notes_on_the_results": {"doubts": ["Ru(CH2CHCHCH2)(PhEt)* is 0.26 eV higher in rev-vdW-DF2 in the lowest pose found with no bond past the usual limit.", "Ru(CH2CHCHCH2)(PhEt)* on the clean face is 0.16 eV higher in rev-vdW-DF2 in the lowest pose found with no bond past the usual limit."]}, "run_times": ["a search for a fragment's layers with the learned potential PET-MAD (162 atoms): 2,599 s on 16 vCPUs (AMD EPYC).", "anneals by molecular dynamics, and relaxations with a learned potential, and not DFT (112 atoms): 93 s on one shared H100.", "relaxations with a learned potential, and not DFT (112 atoms): 1 s on one shared H100.", "rev-vdW-DF2 relaxation of a slab in our DFT code, 4 runs (112 atoms): 84 to 139 s each on 16 vCPUs (AMD EPYC).", "rev-vdW-DF2 single point on a slab in our DFT code, with a search for lower electronic states, 4 runs (112 to 141 atoms): 97 to 1,201 s each on 16 vCPUs (AMD EPYC, Intel Xeon).", "a search for a fragment's poses with the learned potential PET-MAD (129 atoms): 1,349 s on 16 vCPUs (AMD EPYC).", "a search for a step's saddles with the learned potential PET-MAD, 3 runs (129 to 141 atoms): 1,596 to 3,112 s each on 16 vCPUs (AMD EPYC, Intel Xeon).", "a search for a fragment's poses among spectators with the learned potential PET-MAD (141 atoms): 1,755 s on 16 vCPUs (Intel Xeon).", "rev-vdW-DF2 search for a saddle and its ends in our DFT code, with the learned potential PET-MAD choosing the steps (141 atoms): 4,386 s on 16 vCPUs (Intel Xeon).", "r²SCAN+rVV10 single point on a slab in our DFT code, with a search for lower electronic states, 2 runs (112 to 141 atoms): 444 to 503 s each on 16 vCPUs (AMD EPYC, Intel Xeon).", "optB88-vdW single point on a slab in our DFT code, with a search for lower electronic states, 2 runs (112 to 141 atoms): 148 to 167 s each on 16 vCPUs (AMD EPYC).", "RPBE single point on a slab in our DFT code, with a search for lower electronic states, 2 runs (112 to 141 atoms): 122 to 139 s each on 16 vCPUs (AMD EPYC).", "rev-vdW-DF2 force constants of an adsorbate by finite differences in our DFT code, 5 runs (141 atoms): 1,269 to 4,014 s each on 16 vCPUs (AMD EPYC, Intel Xeon)."]}